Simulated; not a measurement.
{"formula": "Ti4V", "space_group": "P-1", "property": "magnetic moments under pressure", "method": {"name": "r²SCAN, from cells of slightly less and more volume with the shape and atoms relaxed, at 0 K", "program": "dft", "known_error": "In our tests of r²SCAN on three strongly magnetic metals, the net moment's fall with pressure was within 12% of the measured one in two of them, but three times too small in YFe₂, and in 29 crystals whose d ln m/d ln V was 1 or more, another meta-GGA found no magnetic order in half, and typically differed by a factor of two in the rest."}, "notes": ["The remaining notes are on the crystal's structure and ground state.", "r²SCAN can give a metal moments that are too large, or that the real one lacks, and can choose the wrong order."], "caution": "The crystal's structure or ground state is in some doubt; see the notes after the results.", "structure": {"cell": {"a": 2.823, "b": 2.898, "c": 11.502, "alpha": 92.94, "beta": 94.01, "gamma": 116.26}, "sites": [["Ti", "2i", 0.121, 0.2609, 0.3981], ["Ti", "2i", 0.3172, 0.4284, 0.8076], ["V", "1a", 0, 0, 0]], "relaxed_in": "r²SCAN", "starting_structure": "a calculated one from the Materials Project"}, "values": {"log_moment_slope_with_log_volume": 3.85, "hydrostatic_bulk_modulus_GPa": 110}, "ground_state": {"method": "r²SCAN", "program": "dft", "energy_above_hull_meV_per_atom": 76, "magnetic_order": "antiferromagnetic"}, "notes_on_the_results": {"notes": ["With 2% less and more volume (steps of 0.02 in ln V), and the shape and atoms relaxed, in the same magnetic order, the pressure changes by +2.30 and −2.12 GPa, which is a bulk modulus of 110 GPa. Each 1% of volume changes a by 0.23%, b by 0.37% and c by 0.38%, and the angles too.", "The integral of the spin density's size, which is 0.68 μB per atom, changes by −7.63% when squeezed and by +7.75% when stretched, so d ln m/d ln V is 3.85.", "The remaining notes are on the crystal's structure and ground state.", "The crystal's relaxation began in space group Fmmm with 5 atoms in the primitive cell, and didn't keep that symmetry.", "Against the structure on which the magnetic orders were first compared, the lowest one's relaxation strains the crystal by up to 2.0% and shifts atoms by up to 0.34 Å."]}, "run_times": {"this_property": ["r²SCAN relaxation in a fixed cell, 11 runs (10 atoms, 576 k-points, spin-polarised): from 44 s (1 step) to 7.7 min (4 steps) on 16 vCPUs (Intel Xeon), summing to 23 min."]}}